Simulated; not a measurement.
{"material": "amorphous SiO₂/largely crystalline HfO₂ with an oxide layer of 75% Tb and 25% Mg", "family": "dipole layers between amorphous silica and largely crystalline hafnia", "design": {"dopant": "Tb", "codopant": "Mg", "share": 25}, "added_cations_1e14_per_cm2": {"Mg": 1.81, "Tb": 5.44}, "method": "Learned potentials made this structure. NEP89 quenched the two films, and PET-MAD relaxed them, and then, with every mass set to 25 u, melted the middle of the stack at 5000 K, held it at 3200 K for 4.5 ps, cooled it to 1400 K in 9 ps and then to 100 K, and relaxed it. r²SCAN in our DFT code at 500 eV (PAW, Γ point, dipole correction) then relaxed it for up to 12 steps, towards 0.12 eV/Å. Atoms tagged 0 stayed where the potentials put them, and those tagged 2 moved as one body. The undoped stacks' and crystalline oxides' values were calculated beforehand in our DFT code, with the same PAW files. A threshold shift is the vacuum step of a blank, which is the same stack with a layer of HfO₂, less this stack's. The learned potential is poor for open 4f shells, so it melted Y in place of Tb, and only the DFT relaxation tells the two apart. There Tb is trivalent, with its 4f electrons held in the core, so their levels are left out of the gap.", "check_against_measurements": "This method missed its check: for six elements, differences between mean shifts were 0.32 V off, where 0.25 was allowed and predicting no change gives 0.44. That supports a large change's direction, and not its size. The other quantities are unchecked. No measured shift was compared for Tb.", "limits": "There is no silicon channel, gate metal or fixed charge, and the layer was put at the interface by hand. The potentials have no explicit long-range electrostatics. PET-MAD's energies favour large dipoles more than r²SCAN's do, so it probably exaggerates differences between layers. The slab's free faces can set its gap. The melt's height is fixed by an assumed volume for each oxide, which the added thickness mostly repeats.", "note": "This is one small glass. Its step scatters from glass to glass by 0.6 to 1.2 V, depending on the layer, so only the mean of many is a prediction. A state's shares are as our DFT code divides it among the atoms, and another division would give other shares.", "caution": "Some of these results are doubtful; see the notes after them.", "zero_of_the_shifts": "The blank only adds HfO₂ to HfO₂, which should shift nothing, yet its vacuum step lies 0.26 ± 0.05 V from that of the stack with no layer, for an unknown cause. So the zero of these shifts is unsure by about that much, and those from the blank were mostly more negative than the measured ones.", "threshold_shift_of_all_cells_V": {"mean": -0.389, "standard_error": 0.071, "cells": 128, "mean_from_the_stack_with_no_layer": -0.124}, "r2SCAN": {"vacuum_step_hafnia_less_silica_eV": -0.699, "slab_gap_eV": 4.346, "highest_filled_state_shares": {"Si": 0.0, "O": 0.96, "Hf": 0.04, "Mg": 0.0, "Tb": 0.0}, "lowest_empty_state_shares": {"Si": 0.01, "O": 0.44, "Hf": 0.54, "Mg": 0.0, "Tb": 0.01}, "threshold_shift_V": -0.827, "largest_force_left_eV_per_angstrom": 0.1, "dopants": {"Mg": {"effective_coordination_number": 4.01, "oxygen_bond_angstrom": 2.043, "share_of_its_oxygens_on_Si": 0.83, "share_of_its_oxygens_on_Hf": 0.17}, "Tb": {"effective_coordination_number": 5.61, "oxygen_bond_angstrom": 2.277, "share_of_its_oxygens_on_Si": 0.46, "share_of_its_oxygens_on_Hf": 0.58}}, "Si_O_Si_bridges": 40, "oxygens_on_one_Si": 16, "O_O_bonds": 0}, "structure_from_the_learned_potentials": {"cell_angstrom": [10.5, 10.5, 29.0], "elements": "Si Si O O Si O Si O Si Si O O O O O O Si O O Si O O Si O O O O O Si O O O O Si O O Si Si O O Si O Si Si O O Si Si O O O O O O Si O O O O O O O Si O O Si O Si Si O O Si O O O Hf Hf O Hf Hf O Hf Hf O O O O O O Hf O O O O O O O O O Hf Hf O O O Hf Hf O O O Hf O O O O Hf O Hf O O Hf Hf O Hf Hf Hf Hf O O O O O Hf O Hf O O O O O Hf O O O Hf Mg O Tb Tb Tb O O O O O Tb O O O Tb Mg O Tb O", "tags": "1010111100011110001000011011000000011001111000111010100111000110000100011122122211121221221112212221211211121222212111221211212111222211212111221111111111111111111", "positions_angstrom": [[0.623, 4.182, 12.731], [3.743, 7.962, 6.154], [1.964, 9.639, 15.528], [6.683, 7.696, 8.049], [7.138, 5.62, 14.857], [1.157, 7.718, 9.613], [3.772, 10.381, 11.845], [2.716, 5.674, 9.257], [7.82, 4.75, 7.207], [2.595, 2.684, 7.483], [5.491, 1.182, 6.32], [8.398, 1.659, 14.118], [4.285, 3.801, 13.702], [3.726, 8.763, 11.78], [6.741, 9.653, 9.717], [7.615, 5.301, 8.725], [2.109, 6.927, 8.463], [10.08, 1.79, 8.319], [6.642, 7.059, 10.429], [6.416, 6.373, 8.933], [4.412, 10.348, 8.282], [3.906, 3.559, 7.802], [4.159, 0.345, 6.746], [4.281, 0.428, 13.293], [1.09, 8.246, 13.355], [9.396, 4.462, 7.043], [0.742, 5.232, 11.542], [4.821, 0.553, 10.797], [6.806, 7.455, 6.437], [1.114, 6.364, 7.331], [6.284, 1.548, 8.816], [2.072, 2.208, 8.919], [2.573, 7.153, 5.301], [4.028, 4.717, 8.923], [5.128, 5.672, 8.27], [1.396, 2.74, 12.699], [10.313, 8.751, 9.393], [6.64, 1.864, 7.251], [7.368, 5.939, 6.181], [3.702, 6.16, 12.792], [1.069, 1.248, 12.212], [6.019, 5.734, 16.048], [0.806, 9.456, 14.372], [9.496, 8.738, 6.509], [3.752, 9.564, 5.854], [1.523, 3.654, 6.81], [8.154, 3.177, 13.58], [0.704, 1.306, 9.371], [4.63, 4.336, 10.368], [0.493, 5.216, 5.114], [9.554, 3.86, 13.095], [6.892, 3.44, 6.974], [1.61, 4.9, 13.877], [9.544, 8.254, 8.07], [1.056, 6.641, 5.739], [9.108, 8.593, 10.494], [0.626, 10.149, 9.239], [2.325, 0.499, 11.508], [3.296, 7.754, 7.718], [2.926, 1.389, 6.592], [8.011, 1.134, 6.854], [5.779, 1.563, 15.332], [3.229, 5.056, 13.912], [10.473, 7.84, 5.556], [5.292, 7.533, 5.821], [9.605, 1.288, 6.825], [10.063, 10.273, 6.444], [5.566, 0.228, 9.406], [0.107, 3.94, 6.106], [7.954, 8.522, 5.967], [10.096, 2.412, 5.717], [7.433, 8.56, 10.717], [5.604, 5.779, 20.223], [0.585, 9.172, 20.131], [1.911, 4.02, 22.069], [8.631, 0.519, 23.451], [7.18, 2.593, 18.672], [4.629, 7.525, 21.876], [3.384, 0.522, 23.461], [6.045, 2.271, 22.351], [6.155, 0.531, 18.369], [4.569, 7.086, 16.42], [7.6, 0.816, 15.705], [9.882, 4.024, 21.865], [8.183, 4.317, 18.898], [9.88, 0.522, 21.869], [4.68, 2.275, 23.827], [5.813, 9.166, 20.254], [4.63, 0.525, 21.873], [0.798, 5.772, 22.351], [8.263, 7.481, 18.33], [8.607, 9.54, 19.695], [8.359, 6.614, 15.25], [9.879, 7.523, 21.866], [1.91, 7.523, 22.071], [3.498, 5.603, 15.428], [9.928, 2.274, 23.825], [7.488, 9.272, 23.875], [7.487, 5.767, 23.88], [6.962, 9.166, 18.574], [6.045, 9.272, 22.353], [6.848, 3.147, 12.593], [0.548, 0.538, 18.086], [2.237, 2.272, 23.886], [9.737, 7.703, 19.712], [10.008, 0.57, 19.772], [8.686, 2.046, 19.905], [2.238, 9.272, 23.886], [0.667, 2.262, 20.228], [3.382, 7.522, 23.463], [7.16, 0.521, 22.059], [4.63, 4.029, 21.875], [1.91, 0.522, 22.073], [3.315, 9.227, 19.8], [0.797, 2.271, 22.354], [5.837, 2.359, 20.267], [9.094, 7.908, 16.473], [5.492, 7.807, 18.079], [9.929, 9.268, 23.825], [8.634, 7.518, 23.452], [9.84, 3.872, 19.748], [7.486, 2.269, 23.874], [4.465, 0.507, 19.625], [4.361, 7.465, 19.808], [0.796, 9.271, 22.354], [1.764, 5.732, 18.481], [7.16, 4.022, 22.061], [7.669, 9.4, 16.572], [6.421, 5.975, 13.438], [8.233, 1.875, 17.112], [7.156, 7.519, 22.067], [3.382, 4.021, 23.462], [9.929, 5.769, 23.822], [8.633, 4.019, 23.45], [0.26, 5.859, 20.085], [5.598, 3.66, 18.059], [4.68, 5.772, 23.837], [3.024, 2.27, 16.018], [2.237, 5.772, 23.882], [4.458, 4.071, 19.705], [0.577, 4.1, 18.156], [3.395, 2.239, 19.644], [4.682, 9.274, 23.832], [6.043, 5.769, 22.358], [5.373, 2.062, 13.363], [0.285, 7.492, 17.866], [5.337, 7.891, 13.061], [1.985, 2.294, 17.952], [4.614, 3.672, 16.144], [0.597, 0.333, 13.458], [7.639, 4.077, 14.872], [4.797, 8.52, 15.142], [3.029, 5.831, 20.019], [7.04, 8.861, 12.228], [1.878, 9.286, 18.053], [3.188, 4.373, 17.954], [0.147, 1.526, 10.88], [3.008, 7.26, 17.769], [1.877, 7.047, 11.841], [5.513, 4.627, 12.09], [9.964, 9.211, 15.272], [3.809, 0.302, 15.561], [3.464, 0.283, 17.787]]}, "structure_after_r2SCAN": {"cell_angstrom": [10.5, 10.5, 29.0], "elements": "Si Si O O Si O Si O Si Si O O O O O O Si O O Si O O Si O O O O O Si O O O O Si O O Si Si O O Si O Si Si O O Si Si O O O O O O Si O O O O O O O Si O O Si O Si Si O O Si O O O Hf Hf O Hf Hf O Hf Hf O O O O O O Hf O O O O O O O O O Hf Hf O O O Hf Hf O O O Hf O O O O Hf O Hf O O Hf Hf O Hf Hf Hf Hf O O O O O Hf O Hf O O O O O Hf O O O Hf Mg O Tb Tb Tb O O O O O Tb O O O Tb Mg O Tb O", "tags": "1010111100011110001000011011000000011001111000111010100111000110000100011122122211121221221112212221211211121222212111221211212111222211212111221111111111111111111", "positions_angstrom": [[0.674, 4.034, 12.562], [3.743, 7.962, 6.154], [2.053, 9.474, 15.415], [6.683, 7.696, 8.049], [7.248, 5.439, 14.654], [1.156, 7.705, 9.599], [3.77, 10.212, 11.721], [2.732, 5.692, 9.275], [7.82, 4.75, 7.207], [2.595, 2.684, 7.483], [5.491, 1.182, 6.32], [8.519, 1.464, 13.882], [4.352, 3.611, 13.484], [3.776, 8.606, 11.543], [6.778, 9.66, 9.675], [7.615, 5.301, 8.725], [2.109, 6.927, 8.463], [10.08, 1.79, 8.319], [6.644, 7.085, 10.422], [6.416, 6.373, 8.933], [4.412, 10.348, 8.282], [3.906, 3.559, 7.802], [4.159, 0.345, 6.746], [4.275, 0.177, 13.187], [1.196, 8.129, 13.235], [9.396, 4.462, 7.043], [0.749, 5.05, 11.345], [4.844, 0.521, 10.782], [6.806, 7.455, 6.437], [1.114, 6.364, 7.331], [6.284, 1.548, 8.816], [2.072, 2.208, 8.919], [2.573, 7.153, 5.301], [4.028, 4.717, 8.923], [5.128, 5.672, 8.27], [1.493, 2.613, 12.608], [10.332, 8.75, 9.381], [6.64, 1.864, 7.251], [7.368, 5.939, 6.181], [3.788, 6.01, 12.642], [1.122, 1.122, 12.15], [6.139, 5.579, 15.844], [0.896, 9.317, 14.273], [9.496, 8.738, 6.509], [3.752, 9.564, 5.854], [1.523, 3.654, 6.81], [8.223, 2.98, 13.384], [0.716, 1.282, 9.348], [4.638, 4.271, 10.328], [0.493, 5.216, 5.114], [9.617, 3.706, 12.943], [6.892, 3.44, 6.974], [1.68, 4.815, 13.66], [9.544, 8.254, 8.07], [1.056, 6.641, 5.739], [9.134, 8.606, 10.484], [0.654, 10.131, 9.168], [2.33, 0.35, 11.387], [3.296, 7.754, 7.718], [2.926, 1.389, 6.592], [8.011, 1.134, 6.854], [5.919, 1.334, 15.071], [3.313, 4.874, 13.722], [10.473, 7.84, 5.556], [5.292, 7.533, 5.821], [9.605, 1.288, 6.825], [10.063, 10.273, 6.444], [5.586, 0.215, 9.386], [0.107, 3.94, 6.106], [7.954, 8.522, 5.967], [10.096, 2.412, 5.717], [7.466, 8.582, 10.693], [5.669, 5.557, 19.992], [0.647, 8.937, 19.908], [1.97, 3.784, 21.848], [8.689, 0.283, 23.23], [7.266, 2.368, 18.448], [4.688, 7.289, 21.654], [3.442, 0.285, 23.239], [6.103, 2.035, 22.129], [6.206, 0.308, 18.127], [4.645, 6.869, 16.229], [7.731, 0.575, 15.448], [9.94, 3.787, 21.644], [8.267, 4.09, 18.68], [9.939, 0.286, 21.647], [4.738, 2.038, 23.606], [5.895, 8.943, 20.035], [4.688, 0.289, 21.652], [0.856, 5.535, 22.129], [8.314, 7.262, 18.103], [8.684, 9.323, 19.435], [8.514, 6.387, 15.011], [9.937, 7.286, 21.644], [1.969, 7.287, 21.849], [3.591, 5.372, 15.247], [9.987, 2.038, 23.604], [7.547, 9.036, 23.653], [7.546, 5.531, 23.658], [7.022, 8.951, 18.348], [6.103, 9.035, 22.131], [6.923, 2.943, 12.392], [0.597, 0.323, 17.856], [2.296, 2.035, 23.665], [9.795, 7.473, 19.489], [10.086, 0.341, 19.553], [8.761, 1.806, 19.661], [2.297, 9.036, 23.664], [0.743, 2.026, 20.007], [3.441, 7.285, 23.241], [7.218, 0.285, 21.838], [4.688, 3.793, 21.654], [1.968, 0.285, 21.851], [3.393, 8.996, 19.602], [0.856, 2.035, 22.133], [5.919, 2.115, 20.04], [9.162, 7.694, 16.272], [5.553, 7.597, 17.867], [9.988, 9.031, 23.604], [8.692, 7.282, 23.23], [9.922, 3.64, 19.523], [7.545, 2.033, 23.652], [4.547, 0.296, 19.43], [4.422, 7.235, 19.597], [0.855, 9.034, 22.132], [1.836, 5.5, 18.27], [7.219, 3.785, 21.839], [7.71, 9.166, 16.335], [6.532, 5.818, 13.242], [8.293, 1.655, 16.856], [7.215, 7.283, 21.846], [3.441, 3.785, 23.24], [9.987, 5.532, 23.601], [8.691, 3.782, 23.228], [0.323, 5.628, 19.867], [5.692, 3.449, 17.856], [4.738, 5.536, 23.616], [3.164, 2.042, 15.809], [2.295, 5.536, 23.66], [4.528, 3.847, 19.486], [0.66, 3.872, 17.94], [3.471, 2.029, 19.457], [4.74, 9.038, 23.61], [6.101, 5.533, 22.137], [5.429, 1.816, 13.113], [0.336, 7.265, 17.648], [5.392, 7.737, 12.878], [2.071, 2.063, 17.736], [4.751, 3.454, 15.926], [0.678, 0.211, 13.397], [7.675, 3.871, 14.671], [4.875, 8.3, 14.971], [3.078, 5.606, 19.816], [7.077, 8.895, 12.201], [1.934, 9.06, 17.861], [3.28, 4.152, 17.74], [0.153, 1.444, 10.86], [3.072, 7.028, 17.558], [1.922, 6.851, 11.736], [5.614, 4.452, 11.985], [10.035, 9.061, 15.135], [3.98, 0.062, 15.458], [3.51, 0.096, 17.64]]}, "notes_on_the_results": {"known_limit": "Where our DFT code holds a lanthanide's 4f shell in the core, it uses pslibrary's PAW files with an added f projector. That projector was set by agreement with VASP, so a repeat in VASP isn't wholly independent. "}, "run_times": ["melt and quench of 2 cells with the learned potential PET-MAD, 64 runs (163 atoms): 2,876 to 5,284 s each on 4 vCPUs (AMD EPYC, Intel Xeon).", "r²SCAN relaxation in our DFT code, 128 runs (163 atoms): 132 to 1,214 s each on 16 vCPUs (AMD EPYC, Intel Xeon).", "HSE06 single point in our DFT code, 4 runs (163 atoms): 536 to 1,090 s each on 16 vCPUs (AMD EPYC, Intel Xeon)."]}